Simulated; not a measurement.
{"formula": "Ca3Ni2Cu2As4", "space_group": "P-3m1", "property": "electric field gradients and quadrupole couplings", "method": {"name": "r²SCAN", "program": "our DFT code", "known_error": "In our tests on 74 crystals, 83 quadrupole couplings of various elements lay typically 10% from the measured ones, and within 25% four times in five, though small ones can be far off."}, "notes": ["The gradients are for atoms at rest. Vzz is the tensor's principal value of largest size. A coupling is the size of eQVzz/h, for the isotope's tabulated quadrupole moment Q (Stone, IAEA, INDC(NDS)-0833, 2021). A site's number counts its element's sites in the structure's order.", "The gradient at Ni is less sure than the known error says. In our repeats of gradients over 0.3 × 10²¹ V/m² that passed our other checks, our DFT code's and VASP's sizes differed by over a quarter at 17 of 48 sites of Ni and 12 of 44 of Ir, against 4% of all others."], "values": {"sites": {"Ca1": {"Vzz_1e21_V_per_m2": -0.48, "asymmetry": 0.0, "isotope": "43Ca", "quadrupole_coupling_size_MHz": 0.472, "highest_NQR_line_MHz": 0.101}, "Ca2": {"Vzz_1e21_V_per_m2": -0.28, "asymmetry": 0.0, "isotope": "43Ca", "quadrupole_coupling_size_MHz": 0.272, "highest_NQR_line_MHz": 0.058}, "Ni": {"Vzz_1e21_V_per_m2": 3.86, "asymmetry": 0.0, "isotope": "61Ni", "quadrupole_coupling_size_MHz": 15.1, "highest_NQR_line_MHz": 7.56}, "Cu": {"Vzz_1e21_V_per_m2": 8.77, "asymmetry": 0.0, "Vzz_axis": "along c", "isotope": "63Cu", "quadrupole_coupling_size_MHz": 46.6, "highest_NQR_line_MHz": 23.3}, "As1": {"Vzz_1e21_V_per_m2": -2.07, "asymmetry": 0.0, "isotope": "75As", "quadrupole_coupling_size_MHz": 15.6, "highest_NQR_line_MHz": 7.8}, "As2": {"Vzz_1e21_V_per_m2": -6.24, "asymmetry": 0.0, "isotope": "75As", "quadrupole_coupling_size_MHz": 46.9, "highest_NQR_line_MHz": 23.4}}}, "structure": {"cell": {"a": 4.04, "c": 14.784}, "sites": [["Ca", "1a", 0, 0, 0], ["Ca", "2c", 0, 0, 0.2784], ["Ni", "2d", "1/3", "2/3", 0.4434], ["Cu", "2d", "1/3", "2/3", 0.8578], ["As", "2d", "1/3", "2/3", 0.1371], ["As", "2d", "1/3", "2/3", 0.597]], "relaxed_in": "r²SCAN", "starting_structure": "a calculated one from the Alexandria database"}, "ground_state": {"method": "r²SCAN", "program": "our DFT code", "energy_above_hull_meV_per_atom": 37, "magnetic_order": "none"}, "notes_on_the_results": {"notes": ["By Löwdin's projections, Cu's d orbitals hold 9.74 electrons, and dxy + dx²−y² − (dxz + dyz)/2 − dz² is −0.05, with z along the axis of Vzz. These counts move charge from anions to cations, so they compare only between sites with like neighbours, and to about 0.03 electron. A positive imbalance makes Vzz more positive, but uneven p orbitals, which aren't counted, often outweigh it.", "At Ca1, Ca2, Ni, As1 and As2, a coarser mesh of k-points may change the gradient by up to a quarter, or by 0.04 × 10²¹ V/m² where it is small."]}, "run_times": {"this_property": ["Our DFT code, r²SCAN single point with electric field gradients (11 atoms, 1,215 k-points): 15 s on 16 vCPUs (AMD EPYC).", "Our DFT code, r²SCAN single point with electric field gradients (11 atoms, 576 k-points): 25 s on 4 vCPUs (AMD EPYC).", "Our DFT code, r²SCAN single point (11 atoms, 576 k-points): 34 s on 4 vCPUs (AMD EPYC).", "Together these used 7.9 vCPU-minutes."]}}